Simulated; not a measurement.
{"formula": "ScTaRh2Sb2", "space_group": "Pmn2_1", "property": "electric field gradients and quadrupole couplings", "method": {"name": "r²SCAN", "program": "dft", "known_error": "In our tests on 74 crystals, 83 quadrupole couplings of various elements lay typically 10% from the measured ones, and within 25% four times in five, though small ones can be far off."}, "notes": ["The gradients are for atoms at rest. Vzz is the tensor's principal value of largest size. A coupling is the size of eQVzz/h, for the isotope's tabulated quadrupole moment Q (Stone, IAEA, INDC(NDS)-0833, 2021). A site's number counts its element's sites in the structure's order.", "Spin–orbit coupling is left out, which can move the gradients at and beside Ta and Sb. In our tests it moved some heavy elements' by next to nothing, and Bi's in Bi₂Se₃ by over half.", "The remaining notes are on the crystal's structure and ground state.", "With spin–orbit coupling a gap in r²SCAN is usually too narrow, so it needn't be nearer the real one than the gap without."], "caution": "Some of these results are doubtful; see the notes after them.", "values": {"sites": {"Sc": {"Vzz_1e21_V_per_m2": 1.12, "asymmetry": 0.28, "isotope": "45Sc", "quadrupole_coupling_size_MHz": 5.96, "highest_NQR_line_MHz": 1.27}, "Ta": {"Vzz_1e21_V_per_m2": -2.98, "asymmetry": 0.82, "isotope": "181Ta", "quadrupole_coupling_size_MHz": 229, "highest_NQR_line_MHz": 45.5}, "Rh1": {"Vzz_1e21_V_per_m2": -2.48, "asymmetry": 0.6}, "Rh2": {"Vzz_1e21_V_per_m2": 5.81, "asymmetry": 0.4}, "Sb1": {"Vzz_1e21_V_per_m2": 4.21, "asymmetry": 0.87, "Vzz_axis": "at 83° to its shortest bond (to Rh)", "isotope": "121Sb", "quadrupole_coupling_size_MHz": 55.3, "highest_NQR_line_MHz": 14.9}, "Sb2": {"Vzz_1e21_V_per_m2": -3.77, "asymmetry": 0.78, "Vzz_axis": "at 63° to its shortest bond (to Rh)", "isotope": "121Sb", "quadrupole_coupling_size_MHz": 49.4, "highest_NQR_line_MHz": 13.6}}}, "structure": {"cell": {"a": 4.393, "b": 8.793, "c": 6.215}, "sites": [["Sc", "2a", 0, 0.1232, 0], ["Ta", "2a", 0, 0.6239, 0.0131], ["Rh", "2a", 0, 0.3869, 0.2717], ["Rh", "2a", 0, 0.8606, 0.2429], ["Sb", "2a", 0, 0.1222, 0.4973], ["Sb", "2a", 0, 0.6296, 0.5186]], "relaxed_in": "r²SCAN", "starting_structure": "a calculated one from the Open Quantum Materials Database"}, "ground_state": {"method": "r²SCAN", "program": "dft", "energy_above_hull_meV_per_atom": 0, "magnetic_order": "none"}, "notes_on_the_results": {"notes": ["By Löwdin's projections, Sb1's p orbital along the axis of Vzz holds 1.24 electrons, and the two across it 1.26 each on average; Sb2's p orbital along the axis of Vzz holds 1.24 electrons, and the two across it 1.22 each on average. These counts move charge from anions to cations, so they compare only between sites with like neighbours, and to about 0.03 electron. In our tests an imbalance of under 0.2 electron followed the gradient poorly.", "Where the asymmetry is near 1, Vzz's sign and axis say little.", "The remaining notes are on the crystal's structure and ground state.", "Without spin–orbit coupling, a narrow gap in r²SCAN of a compound of Sb, Te, Hg or Tl can be too wide as well as too narrow."]}, "run_times": {"this_property": ["r²SCAN single point with electric field gradients (12 atoms, 144 k-points): 30 s on 4 vCPUs (AMD EPYC).", "r²SCAN single point (12 atoms, 144 k-points): 54 s on 4 vCPUs (AMD EPYC).", "Together these used 5.6 vCPU-minutes."]}}